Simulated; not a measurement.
{"formula": "Mn2Pd3Pt3", "space_group": "Pmmm", "property": "electric field gradients and quadrupole couplings", "method": {"name": "r²SCAN", "program": "our DFT code", "known_error": "These runs use our DFT code's usual PAW data, as the ground state did."}, "notes": ["The gradients are for atoms at rest. Vzz is the tensor's principal value of largest size. A coupling is the size of eQVzz/h, for the isotope's tabulated quadrupole moment Q (Stone, IAEA, INDC(NDS)-0833, 2021). A site's number counts its element's sites in the structure's order.", "Spin–orbit coupling is left out, which can move the gradients at and beside Pt. In our tests it moved some heavy elements' by next to nothing, and Bi's in Bi₂Se₃ by over half.", "The gradients are those of the magnetic state, whose order, uneven filling of the orbitals or slight distortion can give a site a gradient or an asymmetry that the structure's symmetry forbids. Where it makes a site's atoms differ, the largest is given. An NQR line leaves out the hyperfine field of that order, which would split it.", "The remaining notes are on the crystal's structure and ground state.", "r²SCAN can give a metal moments that are too large, or that the real one lacks, and can choose the wrong order."], "caution": "Some of these results are doubtful; see the notes after them.", "structure": {"cell": {"a": 3.903, "b": 3.912, "c": 7.792}, "sites": [["Mn", "2q", 0, 0, 0.2487], ["Pd", "1b", 0.5, 0, 0], ["Pd", "1d", 0.5, 0, 0.5], ["Pd", "1e", 0, 0.5, 0], ["Pt", "1g", 0, 0.5, 0.5], ["Pt", "2t", 0.5, 0.5, 0.2501]], "relaxed_in": "r²SCAN", "starting_structure": "a calculated one from the Alexandria database"}, "values": {"sites": {"Mn": {"Vzz_1e21_V_per_m2": -0.63, "asymmetry": 0.45, "isotope": "55Mn", "quadrupole_coupling_size_MHz": 5.04, "highest_NQR_line_MHz": 1.46}, "Pd1": {"Vzz_1e21_V_per_m2": 1.73, "asymmetry": 0.99, "isotope": "105Pd", "quadrupole_coupling_size_MHz": 27.6, "highest_NQR_line_MHz": 7.3}, "Pd2": {"Vzz_1e21_V_per_m2": -2.26, "asymmetry": 0.03, "isotope": "105Pd", "quadrupole_coupling_size_MHz": 36.1, "highest_NQR_line_MHz": 10.8}, "Pd3": {"Vzz_1e21_V_per_m2": 2.56, "asymmetry": 0.88, "isotope": "105Pd", "quadrupole_coupling_size_MHz": 40.8, "highest_NQR_line_MHz": 11.0}, "Pt1": {"Vzz_1e21_V_per_m2": 3.24, "asymmetry": 0.82, "Vzz_axis": "along b"}, "Pt2": {"Vzz_1e21_V_per_m2": -3.54, "asymmetry": 0.39, "Vzz_axis": "along c"}}}, "ground_state": {"method": "r²SCAN", "program": "our DFT code", "energy_above_hull_meV_per_atom": 0, "magnetic_order": "antiferromagnetic"}, "notes_on_the_results": {"notes": ["At Pt1, a coarser mesh of k-points changes the gradient by 6%.", "At Pt2, a coarser mesh of k-points changes the gradient by 7%.", "By Löwdin's projections in our DFT code, Pt1's d orbitals hold 9.06 electrons, and dxy + dx²−y² − (dxz + dyz)/2 − dz² is −0.09, with z along the axis of Vzz; Pt2's d orbitals hold 9.08 electrons, and dxy + dx²−y² − (dxz + dyz)/2 − dz² is +0.07, with z along the axis of Vzz. These counts move charge from anions to cations, so they compare only between sites with like neighbours, and to about 0.03 electron. A positive imbalance makes Vzz more positive, but uneven p orbitals, which aren't counted, often outweigh it.", "The gradient at Pd1, Pd2, Pd3, Pt1 and Pt2 is what is left of large parts that cancel. In our repeats of gradients over 0.3 × 10²¹ V/m² that passed our other checks, our DFT code's and VASP's sizes differed by over a quarter at 3 of 36 sites of Pd.", "At Mn, Pd1, Pd2 and Pd3, a coarser mesh of k-points may change the gradient by up to a quarter, or by 0.04 × 10²¹ V/m² where it is small.", "We haven't compared a gradient at Pt1 and Pt2 with measurement, so the known error doesn't cover it.", "Where the asymmetry is near 1, Vzz's sign and axis say little."]}, "run_times": {"this_property": ["Our DFT code, r²SCAN single point with electric field gradients (16 atoms, 792 k-points, spin-polarised): 3.0 min on 16 vCPUs (Intel Xeon).", "Our DFT code, r²SCAN single point with electric field gradients on a coarser k-mesh as a check (16 atoms, 392 k-points, spin-polarised): 2.3 min on 16 vCPUs (Intel Xeon).", "Our DFT code, r²SCAN single point (16 atoms, 400 k-points, spin-polarised): 76 s on 16 vCPUs (AMD EPYC).", "Together these used 1.8 vCPU-hours."]}}